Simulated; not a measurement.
{"formula": "Rb2GeBr2F4", "space_group": "I4/mmm", "property": "effective masses", "method": {"name": "r²SCAN+rVV10 without spin–orbit coupling or phonons, as the bare bands' conductivity masses, averaged over each edge's carriers at 300 K", "program": "The DFT code and BoltzTraP2 26.3.1", "known_error": "We have no test on bands as narrow as its holes', whose masses depend strongly on the functional, and whose real carriers often hop as small polarons, while in our tests the electrons' masses of 12 semiconductors were 8% off HSE06's."}, "notes": ["A carrier's mass is the harmonic mean over directions.", "The distance to the next band is the least at one k-point, among the states within 0.1 eV of the edge.", "Spin–orbit coupling splits a degenerate valence top, and can make the holes' density-of-states mass lighter.", "Coordinates of k are in the reciprocal axes of the conventional cell.", "The remaining notes are on the crystal's structure and ground state.", "The gap of a halide in r²SCAN+rVV10 is typically 25 to 35% too narrow, by our tests."], "structure": {"cell": {"a": 7.005, "c": 8.838}, "sites": [["Rb", "4d", 0, 0.5, 0.25], ["Ge", "2a", 0, 0, 0], ["Br", "4e", 0, 0, 0.2809], ["F", "8i", 0.257, 0, 0]], "relaxed_in": "r²SCAN+rVV10", "starting_structure": "a calculated one, made by putting other elements into a structure from the Materials Project or the Crystallography Open Database and relaxing it with the learned potential PET-OMat"}, "values": {"electron_mass_mₑ": 0.61, "electron_masses_by_direction_mₑ": {"in the ab plane": 0.97, "along c": 0.36}, "electron_density_of_states_mass_mₑ": 0.67, "effective_density_of_conduction_states_at_300_K_per_cm3": 1.4e+19, "conduction_bottom_at": "Γ", "distance_to_the_next_conduction_band_eV": 2.25, "hole_mass_mₑ": 5.5, "hole_masses_by_direction_mₑ": {"in the ab plane": 7.5, "along c": 3.5}, "hole_density_of_states_mass_mₑ": 8.0, "effective_density_of_valence_states_at_300_K_per_cm3": 5.7e+20, "valence_top_at": "zone-boundary point k = (0, 0, 1)", "distance_to_the_next_valence_band_eV": 0.0}, "ground_state": {"method": "r²SCAN+rVV10", "program": "dft", "energy_above_hull_meV_per_atom": 41, "magnetic_order": "none"}, "notes_on_the_results": {"notes": ["Two bands meet at the valence top, to within 5 meV."]}, "run_times": {"this_property": ["r²SCAN+rVV10 single point with band energies, 2 runs (9 atoms, 75 k-points): 13 s (bands at 40 k-points) and 23 s (bands at 20 k-points) on 4 vCPUs (Intel Xeon).", "r²SCAN+rVV10 single point with band energies, 4 runs (9 atoms, 75 k-points): from 9 s (bands at 107 k-points) to 19 s (bands at 320 k-points) on 16 vCPUs (Intel Xeon), summing to 52 s.", "BoltzTraP2, band interpolation and Boltzmann transport (9 atoms, 5 bands, 367 irreducible k-points): 12 s on 4 vCPUs (AMD EPYC).", "Together these used 17 vCPU-minutes."]}}